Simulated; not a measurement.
{"subject": "Diffusion of one Mo adatom on Pt(111) under 1.5% of biaxial tension", "series": ["Adatoms on Pt(111) under 1.5% of biaxial tension, in which the adatom changes", "Mo adatoms on Pt(111), under strain, in which the biaxial strain changes"], "substrate": "The cell has Pt₆₄ and one adatom, in 11.25 × 11.25 Å at 60°, and is 22.3 Å high. It was cut from the fcc crystal (a = 3.918 Å in PBEsol), with close-packed rows along x, and its lowest 32 atoms are held. The clean slab was relaxed in each semilocal method, also from one random shake, which found nothing lower by over 0.02 eV. No other reconstruction was tried, whatever the real face does.", "method": {"PBEsol": "Plane-wave PAW in the DFT code, with a cutoff of 420 eV (the middle of a smooth one), 3 × 3 k-points centred on Γ, Gaussian smearing of 0.15 eV extrapolated to zero, and a dipole correction. Spin is collinear, with a free moment. Each site and saddle is converged to 0.03 eV/Å on DFT's own forces, and each saddle's DFT curvature along its path is negative or nearly zero, unless a doubt says otherwise. Forces had an SCF tolerance of 1e-6 eV an atom, which is looser than the default. Each energy had the default, and the program's search for lower electronic states. In a magnetic slab that search keeps the order of the slab's moments.", "r²SCAN+rVV10": "Converged in the same way at its own lattice constant (+0.2%), with a cutoff of 570 eV. Its points began at PBEsol's, and it had no search of its own for other sites or paths.", "RPBE": "Converged in the same way at its own lattice constant (+1.9%), with a cutoff of 420 eV. Its points began at PBEsol's, and it had no search of its own for other sites or paths.", "search": "The learned potential PET-MAD-S v1.6.0 and then PET-OMAD-S v1.0.0, corrected to this case's 23 PBEsol points, proposed the structures. From 6 unlike places it found 2 sites and traced 2 paths between sites, and 4 exchanges with one surface atom, of which DFT followed the lowest if it came within about 0.6 eV of the hops. Every energy here is DFT's, but which sites a saddle joins, and the stability of each point in other directions, rest on that corrected potential.", "left_out": "The energies have no zero-point or thermal part, and no spin–orbit coupling. The cell is neutral, and the surface has no defects but those named."}, "known_errors": ["No measurement on a strained, capped, alloyed or partly covered metal was compared. Against 87 measured barriers on flat faces, mostly of metals, r²SCAN+rVV10's median error is 26% (0.08 eV), more often too high than too low, which misses our mark of 20%. Between cases that share an adatom or a substrate and differ by over 0.1 eV, it has the right order in 169 of 186 pairs, with a mean error of 47% of the mean difference. The measurements have errors too, and those of different laboratories sometimes differ severalfold. On the 67 that all three have, the median errors are 25% in r²SCAN+rVV10, 26% in PBEsol and 19% in RPBE.", "Against 26 measured adsorption energies of metal atoms, nearly all on metals, r²SCAN+rVV10's median error is 26% (0.53 eV; always guessing the measured median gives 15%), and it binds too strongly in 21. That misses our mark of 10%.", "A harder search from other starts, begun on another potential, was made for 24 random cases of this sort. It changed none of 31 barriers by over 0.03 eV, and 2 more had a value in only one of the searches. Rearranged structures are only met by chance, and it met one over 0.1 eV below the usual search's lowest in 1 of those cases. In one its lowest site was 1.6 eV (20%) higher.", "In 15 random cases on flat metals, two more layers with a finer k-mesh and more vacuum changed barriers by a mean of 0.01 eV (2% of their mean size) and at most 0.03 eV, and adsorption energies by a mean of 0.04 eV (1% or less of their mean size) and at most 0.14 eV. In 1 case the larger cell gave no barrier. In one more the two cells' lowest sites were unlike structures, 2.8 eV apart.", "In 11 random cases on flat metals, a wider cell changed barriers by a mean of 0.01 eV (3% of their mean size) and at most 0.07 eV, and adsorption energies by a mean of 0.04 eV (1% of their mean size) and at most 0.11 eV. In one more the two cells' lowest sites were unlike structures, 1.1 eV apart."], "meanings": "An adsorption energy is from the clean slab and the free atom, and is negative where the atom binds. A barrier for hopping is the highest saddle on the lowest route that was found from the adatom's lowest site to a copy of it, less that site's energy. A structure counts as rearranged, and not as a site, if an atom of the slab has left its place, or if the adatom lies over 2 Å below where it would touch the slab from above (by covalent radii). In an exchange the adatom takes a surface atom's place, and that atom becomes the adatom. Its barrier also counts from the lowest site.", "doubts": ["Some of these results are doubtful; see the notes after them."], "energies_eV": {"barrier for hopping, in the easiest direction": {"PBEsol": 0.563, "r²SCAN+rVV10": 0.562, "RPBE": 0.515}, "barrier for exchange with a surface atom": {"PBEsol": 0.961, "r²SCAN+rVV10": 0.884, "RPBE": 0.665}, "adsorption energy": {"PBEsol": -5.811, "r²SCAN+rVV10": -4.779, "RPBE": -4.622}, "energy after an exchange, from the adatom's lowest site": {"PBEsol": -1.341}}, "agreement_between_methods": ["The barrier for hopping spans 0.048 eV among these 3 methods, or 9% of their mean size.", "The adsorption energy spans 1.189 eV among these 3 methods, or 23% of their mean size.", "Of the easiest hop and exchange, the easiest hop is lower in PBEsol, r²SCAN+rVV10 and RPBE.", "They agree on the sign of each energy that more than one of them gives."], "rates_per_second": {"about": "At 25, 100, 250 and 400 °C, for crossing one copy of that saddle from the site that its barrier counts from, by transition-state theory with no tunnelling or recrossing. Every method takes PBEsol's prefactors, which treat the adatom alone, on a held slab, as a quantum harmonic oscillator. The prefactors haven't been checked against measurements, and an error of 0.1 eV in a barrier changes a rate 49-fold at 25 °C and 5.6-fold at 400 °C.", "hopping, in the easiest direction": {"prefactor": "5.5e12, 5.5e12, 5.4e12, 5.4e12 (from vibrations of 5.8, 5.8 and 6.8 THz at the site, and 6.3 and 6.9 THz across the saddle)", "PBEsol": "1.7e3, 1.4e5, 2.0e7, 3.3e8", "r²SCAN+rVV10": "1.7e3, 1.4e5, 2.1e7, 3.3e8", "RPBE": "1.1e4, 6.0e5, 5.9e7, 7.5e8", "fastest_over_slowest": "6.5, 4.4, 2.9, 2.3"}, "exchange with a surface atom": {"prefactor": "5.5e12, 5.5e12, 5.4e12, 5.4e12 (assumed to be that for hopping in the easiest direction, so these rates may be tenfold off or more)", "PBEsol": "3.1e-4, 5.7e-1, 3.0e3, 3.4e5", "r²SCAN+rVV10": "6.3e-3, 6.3e0, 1.6e4, 1.3e6", "RPBE": "3.2e1, 5.7e3, 2.1e6, 5.7e7", "fastest_over_slowest": "1.0e5, 9.9e3, 7.1e2, 1.6e2"}}, "routes_in_PBEsol": {"barrier for hopping, in the easiest direction": "Routes of this height span the whole plane. On the corrected potential one of them has 2 moves, of 1.6 and 1.6 Å, and advances by (2.8, 0.0) Å.", "barrier for exchange with a surface atom": "On the corrected potential the Pt atom that is pushed out ends 3.0 Å from where the adatom was."}, "sites_and_saddles_in_PBEsol": {"lowest site": {"place": "an fcc hollow (above no atom of the second layer)", "nearest_neighbours_A": "3 Pt at 2.32", "height_over_the_clean_slab's_outermost_atom_A": 1.46, "most_displaced_atom_of_the_slab": "Pt, by 0.30 Å", "adatom's_Bader_charge_e": 0.98, "adatom's_Hirshfeld_moment_muB": 0.0, "change_in_the_work_function_eV": -0.84, "atoms_around_the_adatom_A": "Mo 0.00 0.00 0.00; Pt 1.64 -0.95 -1.34; Pt 0.00 1.90 -1.34; Pt -1.64 -0.95 -1.34; Pt -2.82 1.63 -1.44; Pt 2.82 1.63 -1.44; Pt 0.00 -3.26 -1.44; Pt 0.00 -1.59 -3.59; Pt 1.38 0.80 -3.59; Pt -1.38 0.80 -3.59"}, "saddle of the hop": {"energy_over_the_lowest_site_eV": 0.563, "place": "a bridge", "nearest_neighbours_A": "2 Pt at 2.30, 1 Pt at 2.64, 1 Pt at 2.68", "height_over_the_clean_slab's_outermost_atom_A": 1.53, "most_displaced_atom_of_the_slab": "Pt, by 0.34 Å", "adatom's_Bader_charge_e": 0.96, "adatom's_Hirshfeld_moment_muB": 0.0, "change_in_the_work_function_eV": -0.87, "adatom's_rough_share_of_the_motion_along_the_path": 0.76, "atoms_around_the_adatom_A": "Mo 0.00 0.00 0.00; Pt 0.89 -1.49 -1.50; Pt -0.85 1.52 -1.50; Pt -1.99 -1.15 -1.31; Pt 2.02 1.16 -1.32; Pt 0.72 0.42 -3.65; Pt -3.56 1.27 -1.51; Pt -0.68 -3.72 -1.52; Pt 3.62 -1.22 -1.52; Pt 0.75 3.75 -1.53"}, "saddle of the exchange": {"energy_over_the_lowest_site_eV": 0.961, "nearest_neighbours_A": "1 Pt at 2.27, 2 Pt at 2.30, 1 Pt at 2.69", "height_over_the_clean_slab's_outermost_atom_A": 0.81, "most_displaced_atom_of_the_slab": "Pt, by 1.17 Å, with its neighbours 1 Mo at 2.27, 2 Pt at 2.50 Å", "adatom's_Bader_charge_e": 1.12, "adatom's_Hirshfeld_moment_muB": 0.0, "change_in_the_work_function_eV": -0.33, "adatom's_rough_share_of_the_motion_along_the_path": 0.35, "atoms_around_the_adatom_A": "Mo 0.00 0.00 0.00; Pt 0.00 -2.27 0.07; Pt 1.82 1.16 -0.79; Pt -1.82 1.16 -0.79; Pt 0.00 0.07 -2.69; Pt 2.76 -1.50 -0.74; Pt -2.77 -1.50 -0.74; Pt 0.00 3.35 -0.80; Pt 1.36 -2.27 -2.97; Pt -1.36 -2.27 -2.96; Pt 2.81 0.10 -3.04; Pt -2.81 0.10 -3.04"}, "end of the exchange": {"energy_over_the_lowest_site_eV": -1.341, "nearest_neighbours_A": "1 Pt at 2.37, 2 Pt at 2.63, 1 Pt at 2.65, 2 Pt at 2.67, 2 Pt at 2.77", "height_over_the_clean_slab's_outermost_atom_A": -0.05, "most_displaced_atom_of_the_slab": "Pt, by 2.27 Å, with its neighbours 1 Mo at 2.37, 2 Pt at 2.61 Å", "place": "in the place of the atom that it pushed out", "adatom's_Bader_charge_e": 1.27, "adatom's_Hirshfeld_moment_muB": 0.0, "change_in_the_work_function_eV": -0.41, "atoms_around_the_adatom_A": "Mo 0.00 0.00 0.00; Pt 0.00 -1.47 1.86; Pt -1.38 2.24 0.07; Pt 1.38 2.24 0.07; Pt 0.00 1.51 -2.18; Pt -1.36 -0.91 -2.11; Pt 1.36 -0.91 -2.11; Pt -2.76 -0.14 0.08; Pt 2.77 -0.14 0.08; Pt -1.51 -2.64 0.08; Pt 1.52 -2.64 0.08; Pt -2.82 1.51 -2.17; Pt 2.82 1.51 -2.17; Pt 0.00 -3.35 -2.14"}, "other site 1": {"energy_over_the_lowest_site_eV": 0.114, "place": "an hcp hollow (above an atom of the second layer)", "nearest_neighbours_A": "3 Pt at 2.32", "height_over_the_clean_slab's_outermost_atom_A": 1.42, "most_displaced_atom_of_the_slab": "Pt, by 0.30 Å", "adatom's_Bader_charge_e": 0.99, "adatom's_Hirshfeld_moment_muB": 0.0, "change_in_the_work_function_eV": -0.84, "atoms_around_the_adatom_A": "Mo 0.00 0.00 0.00; Pt -1.65 0.95 -1.33; Pt 0.00 -1.91 -1.33; Pt 1.65 0.95 -1.33; Pt 0.00 0.00 -3.47; Pt -2.82 -1.63 -1.40; Pt 0.00 3.25 -1.40; Pt 2.82 -1.63 -1.40"}}, "clean_surface": {"work_function_eV": {"PBEsol": 5.78, "r²SCAN+rVV10": 5.76, "RPBE": 5.51}, "top_layer's_d_band_centre_from_the_Fermi_level_eV": {"PBEsol": {"Pt": -2.26}}, "largest_Hirshfeld_moment_of_an_atom_muB": {"PBEsol": 0.0, "r²SCAN+rVV10": 0.37, "RPBE": 0.0}}, "free_atom": {"moment_muB": {"PBEsol": 6.0, "r²SCAN+rVV10": 6.0, "RPBE": 6.0}}, "notes_on_the_results": {"doubts": ["For the clean slab, the program warned in RPBE that it couldn't rule out a lower magnetic state.", "The clean slab is magnetic in r²SCAN+rVV10 (up to 0.37 μB on an atom), but not in PBEsol and RPBE. That magnetism may be an error of the functional, which its values then carry."]}, "run_times": ["r²SCAN+rVV10 relaxation of a bulk metal in the DFT code (1 atoms): 10 s on 8 vCPUs (AMD EPYC).", "r²SCAN+rVV10 relaxation of a clean slab (64 atoms): 1,357 s on 16 vCPUs (AMD EPYC).", "PBEsol relaxation of a bulk metal in the DFT code (1 atoms): 7 s on 8 vCPUs (AMD EPYC).", "PBEsol relaxation of a clean slab, 2 runs (64 atoms): 146 to 614 s each on 16 vCPUs (Intel Xeon).", "search for sites and paths on the learned potential PET-MAD-S v1.6.0 (65 atoms): 145 s on 8 vCPUs (Intel Xeon).", "PBEsol single points that steer the search in the DFT code, 5 runs (65 atoms): 96 to 254 s each on 16 vCPUs (AMD EPYC, AMD EPYC 9755, Intel Xeon).", "search for sites and paths on the learned potential PET-OMAD-S v1.0.0, corrected to the DFT points so far, 4 runs (65 atoms): 134 to 235 s each on 8 vCPUs (AMD EPYC).", "PBEsol points that settle a minimum, and its search for lower states, in the DFT code, 3 runs (65 atoms): 337 to 1,791 s each on 16 vCPUs (AMD EPYC, Intel Xeon).", "PBEsol points that settle a saddle, and its search for lower states, in the DFT code, 2 runs (65 atoms): 486 to 1,302 s each on 16 vCPUs (AMD EPYC, Intel Xeon).", "PBEsol single point of a clean slab, with the search for lower states, in the DFT code (64 atoms): 325 s on 16 vCPUs (Intel Xeon).", "PBEsol states of a free atom in the DFT code (1 atoms): 10 s on 8 vCPUs (AMD EPYC).", "PBEsol single points for the adatom's vibrations in the DFT code, 2 runs (65 atoms): 268 to 307 s each on 16 vCPUs (AMD EPYC 9755).", "r²SCAN+rVV10 single point of a clean slab, with the search for lower states, in the DFT code (64 atoms): 622 s on 16 vCPUs (Intel Xeon).", "r²SCAN+rVV10 states of a free atom in the DFT code (1 atoms): 34 s on 8 vCPUs (AMD EPYC).", "r²SCAN+rVV10 points that settle a minimum, and its search for lower states, in the DFT code, 2 runs (65 atoms): 1,744 to 1,886 s each on 16 vCPUs (Intel Xeon).", "r²SCAN+rVV10 points that settle a saddle, and its search for lower states, in the DFT code, 2 runs (65 atoms): 2,953 to 4,313 s each on 16 vCPUs (Intel Xeon).", "RPBE relaxation of a bulk metal in the DFT code (1 atoms): 8 s on 8 vCPUs (AMD EPYC).", "RPBE relaxation of a clean slab, 2 runs (64 atoms): 55 to 2,091 s each on 16 vCPUs (AMD EPYC, Intel Xeon).", "RPBE single point of a clean slab, with the search for lower states, in the DFT code (64 atoms): 738 s on 16 vCPUs (AMD EPYC).", "RPBE states of a free atom in the DFT code (1 atoms): 9 s on 8 vCPUs (AMD EPYC).", "RPBE points that settle a minimum, and its search for lower states, in the DFT code, 2 runs (65 atoms): 560 to 711 s each on 16 vCPUs (Intel Xeon).", "RPBE points that settle a saddle, and its search for lower states, in the DFT code, 2 runs (65 atoms): 480 to 1,465 s each on 16 vCPUs (AMD EPYC, Intel Xeon)."]}